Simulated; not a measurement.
{"subject": "Diffusion of one V adatom on W(100)", "series": ["Adatoms on W(100), in which the adatom changes", "V adatoms on metals' bcc (100) faces, in which the substrate's metal changes"], "substrate": "The cell has W₉₆ and one adatom, in 12.65 × 12.65 Å at 90°, and is 23.4 Å high. It was cut from the bcc crystal (a = 3.162 Å in r²SCAN+rVV10), and its lowest 32 atoms are held. The clean slab was relaxed in each semilocal method, also from one random shake, after which it distorted by up to 0.27 Å in r²SCAN+rVV10 (which lowers the cell by 1.60 eV). Each method keeps its own lowest structure, and the others' began from r²SCAN+rVV10's. No other reconstruction was tried, whatever the real face does.", "method": {"r²SCAN+rVV10": "Plane-wave PAW in the DFT code, with a cutoff of 450 eV (the middle of a smooth one), 3 × 3 k-points centred on Γ, Gaussian smearing of 0.15 eV extrapolated to zero, and a dipole correction. Spin is collinear, with a free moment. Each site and saddle is converged to 0.03 eV/Å on DFT's own forces, and each saddle's DFT curvature along its path is negative or nearly zero, unless a doubt says otherwise. Forces had an SCF tolerance of 1e-6 eV an atom, which is looser than the default. Each energy had the default, and the program's search for lower electronic states. In a magnetic slab that search keeps the order of the slab's moments.", "PBEsol": "Converged in the same way at its own lattice constant (-0.2%), with a cutoff of 420 eV. Its points began at r²SCAN+rVV10's, and it had no search of its own for other sites or paths.", "RPBE": "Converged in the same way at its own lattice constant (+1.1%), with a cutoff of 420 eV. Its points began at r²SCAN+rVV10's, and it had no search of its own for other sites or paths.", "search": "The learned potential PET-OMat-S v1.0.0, corrected to this case's 64 r²SCAN+rVV10 points, proposed the structures. From 9 unlike places it found 2 sites and traced 3 paths between sites, and 5 exchanges with one surface atom, of which DFT followed the lowest if it came within about 0.6 eV of the hops. Every energy here is DFT's, but which sites a saddle joins, and the stability of each point in other directions, rest on that corrected potential.", "left_out": "The energies have no zero-point or thermal part, and no spin–orbit coupling. The cell is neutral, and the surface has no defects but those named."}, "known_errors": ["Against 87 measured barriers on flat faces, mostly of metals, r²SCAN+rVV10's median error is 26% (0.08 eV), more often too high than too low, which misses our mark of 20%. Between cases that share an adatom or a substrate and differ by over 0.1 eV, it has the right order in 169 of 186 pairs, with a mean error of 47% of the mean difference. The measurements have errors too, and those of different laboratories sometimes differ severalfold. On the 67 that all three have, the median errors are 25% in r²SCAN+rVV10, 26% in PBEsol and 19% in RPBE.", "Against 26 measured adsorption energies of metal atoms, nearly all on metals, r²SCAN+rVV10's median error is 26% (0.53 eV; always guessing the measured median gives 15%), and it binds too strongly in 21. That misses our mark of 10%.", "A harder search from other starts, begun on another potential, was made for 24 random cases of this sort. It changed none of 31 barriers by over 0.03 eV, and 2 more had a value in only one of the searches. Rearranged structures are only met by chance, and it met one over 0.1 eV below the usual search's lowest in 1 of those cases. In one its lowest site was 1.6 eV (20%) higher.", "In 15 random cases on flat metals, two more layers with a finer k-mesh and more vacuum changed barriers by a mean of 0.01 eV (2% of their mean size) and at most 0.03 eV, and adsorption energies by a mean of 0.04 eV (1% or less of their mean size) and at most 0.14 eV. In 1 case the larger cell gave no barrier. In one more the two cells' lowest sites were unlike structures, 2.8 eV apart.", "In 11 random cases on flat metals, a wider cell changed barriers by a mean of 0.01 eV (3% of their mean size) and at most 0.07 eV, and adsorption energies by a mean of 0.04 eV (1% of their mean size) and at most 0.11 eV. In one more the two cells' lowest sites were unlike structures, 1.1 eV apart."], "meanings": "An adsorption energy is from the clean slab and the free atom, and is negative where the atom binds. A barrier for hopping is the highest saddle on the lowest route that was found from the adatom's lowest site to a copy of it, less that site's energy. A structure counts as rearranged, and not as a site, if an atom of the slab has left its place, or if the adatom lies over 2 Å below where it would touch the slab from above (by covalent radii). In an exchange the adatom takes a surface atom's place, and that atom becomes the adatom. Its barrier also counts from the lowest site.", "doubts": ["Some of these results are doubtful; see the notes after them."], "energies_eV": {"barrier for hopping, in the easiest direction": {"r²SCAN+rVV10": 1.186, "PBEsol": 1.342, "RPBE": 1.311}, "barrier for hopping, in any other direction": {"r²SCAN+rVV10": 1.64, "PBEsol": 2.001, "RPBE": 1.762}, "barrier for exchange with a surface atom": {"r²SCAN+rVV10": 2.159, "PBEsol": 2.035, "RPBE": 2.096}, "adsorption energy": {"r²SCAN+rVV10": -5.07, "PBEsol": -6.197, "RPBE": -5.009}}, "agreement_between_methods": ["The barrier for hopping spans 0.156 eV among these 3 methods, or 12% of their mean size.", "The adsorption energy spans 1.188 eV among these 3 methods, or 22% of their mean size.", "Of the easiest hop and exchange, the easiest hop is lower in r²SCAN+rVV10, PBEsol and RPBE.", "They agree on the sign of each energy that more than one of them gives."], "rates_per_second": {"about": "At 25, 100, 250 and 400 °C, for crossing one copy of that saddle from the site that its barrier counts from, by transition-state theory with no tunnelling or recrossing. Every method takes r²SCAN+rVV10's prefactors, which treat the adatom alone, on a held slab, as a quantum harmonic oscillator. The prefactors haven't been checked against measurements, and an error of 0.1 eV in a barrier changes a rate 49-fold at 25 °C and 5.6-fold at 400 °C.", "hopping, in the easiest direction": {"prefactor": "8.9e12, 8.7e12, 8.6e12, 8.5e12 (from vibrations of 5.4, 5.5 and 7.7 THz at the site, and 4.1 and 6.7 THz across the saddle)", "r²SCAN+rVV10": "8.0e-8, 8.4e-4, 3.2e1, 1.1e4", "PBEsol": "1.8e-10, 6.5e-6, 1.0e0, 7.6e2", "RPBE": "6.2e-10, 1.7e-5, 2.0e0, 1.3e3", "fastest_over_slowest": "4.3e2, 1.3e2, 32, 15"}, "hopping, in any other direction": {"prefactor": "1.3e13, 1.3e13, 1.3e13, 1.3e13 (from vibrations of 5.4, 5.5 and 7.7 THz at the site, and 3.3 and 5.5 THz across the saddle)", "r²SCAN+rVV10": "2.6e-15, 9.2e-10, 2.0e-3, 6.6e0", "PBEsol": "2.0e-21, 1.2e-14, 6.7e-7, 1.3e-2", "RPBE": "2.2e-17, 2.1e-11, 1.3e-4, 8.1e-1", "fastest_over_slowest": "1.3e6, 7.5e4, 3.0e3, 5.0e2"}, "exchange with a surface atom": {"prefactor": "8.9e12, 8.7e12, 8.6e12, 8.5e12 (assumed to be that for hopping in the easiest direction, so these rates may be tenfold off or more)", "r²SCAN+rVV10": "2.9e-24, 6.0e-17, 1.4e-8, 5.8e-4", "PBEsol": "3.6e-22, 2.9e-15, 2.1e-7, 4.9e-3", "RPBE": "3.3e-23, 4.3e-16, 5.5e-8, 1.7e-3", "fastest_over_slowest": "1.2e2, 47, 16, 8.5"}}, "routes_in_r²SCAN+rVV10": {"barrier for hopping, in the easiest direction": "On the corrected potential the route has 4 moves, of 1.6, 1.6, 1.6 and 1.6 Å, and advances by (3.2, 3.2) Å.", "barrier for hopping, in any other direction": "On the corrected potential the route has 3 moves, of 3.2, 1.6 and 1.6 Å, and advances by (3.2, -3.2) Å.", "barrier for exchange with a surface atom": "On the corrected potential the W atom that is pushed out ends 4.5 Å from where the adatom was."}, "sites_and_saddles_in_r²SCAN+rVV10": {"lowest site": {"place": "0.2 Å from a fourfold hollow", "nearest_neighbours_A": "1 W at 2.50, 2 W at 2.53, 1 W at 2.61, 1 W at 2.89", "height_over_the_clean_slab's_outermost_atom_A": 1.36, "most_displaced_atom_of_the_slab": "W, by 0.24 Å", "adatom's_Bader_charge_e": 0.3, "adatom's_Hirshfeld_moment_muB": 0.26, "cell's_moment_muB": 0.33, "change_in_the_work_function_eV": -0.29, "atoms_around_the_adatom_A": "V 0.00 0.00 0.00; W -1.49 1.49 -1.34; W -1.59 -1.44 -1.34; W 1.44 1.59 -1.34; W 1.59 -1.59 -1.34; W -0.01 0.01 -2.89"}, "saddle of the hop in the easiest direction": {"energy_over_the_lowest_site_eV": 1.186, "place": "0.3 Å from a bridge", "nearest_neighbours_A": "1 W at 2.28, 1 W at 2.33", "height_over_the_clean_slab's_outermost_atom_A": 1.11, "most_displaced_atom_of_the_slab": "W, by 0.32 Å", "adatom's_Bader_charge_e": 0.48, "adatom's_Hirshfeld_moment_muB": 1.68, "cell's_moment_muB": 2.16, "change_in_the_work_function_eV": -0.06, "adatom's_rough_share_of_the_motion_along_the_path": 0.87, "atoms_around_the_adatom_A": "V 0.00 0.00 0.00; W -0.24 -2.04 -1.00; W -0.42 2.04 -1.04; W 1.22 0.03 -2.57; W -1.84 -0.02 -2.52; W 2.58 -1.46 -1.08; W 2.89 1.37 -1.09; W -3.23 1.46 -1.08; W -3.59 -1.38 -1.10"}, "saddle of the hop in another direction": {"energy_over_the_lowest_site_eV": 1.64, "place": "a bridge", "nearest_neighbours_A": "2 W at 2.54", "height_over_the_clean_slab's_outermost_atom_A": 2.07, "most_displaced_atom_of_the_slab": "W, by 0.08 Å", "adatom's_Bader_charge_e": 0.33, "adatom's_Hirshfeld_moment_muB": -3.21, "cell's_moment_muB": 10.06, "change_in_the_work_function_eV": -0.3, "adatom's_rough_share_of_the_motion_along_the_path": 0.98, "atoms_around_the_adatom_A": "V 0.00 0.00 0.00; W -0.15 -1.47 -2.06; W 0.16 1.47 -2.06; W -1.60 0.02 -3.55; W 1.61 -0.02 -3.55; W -2.90 -1.77 -2.04; W 2.91 1.77 -2.04"}, "saddle of the exchange": {"energy_over_the_lowest_site_eV": 2.159, "nearest_neighbours_A": "1 W at 2.59, 1 W at 2.60, 1 W at 2.66, 1 W at 2.72", "height_over_the_clean_slab's_outermost_atom_A": 0.92, "most_displaced_atom_of_the_slab": "W, by 1.35 Å, with its neighbours 1 W at 2.41, 1 W at 2.58, 1 V at 2.66, 1 W at 2.70 Å", "adatom's_Bader_charge_e": 0.47, "adatom's_Hirshfeld_moment_muB": 2.41, "cell's_moment_muB": 2.55, "change_in_the_work_function_eV": 0.01, "adatom's_rough_share_of_the_motion_along_the_path": 0.3, "atoms_around_the_adatom_A": "V 0.00 0.00 0.00; W -0.97 2.23 -0.90; W 0.81 0.42 -2.43; W -1.65 -2.05 -0.40; W 2.27 -1.14 -0.96; W 2.46 1.88 -0.94; W -2.31 0.35 -2.32; W 0.73 -2.72 -2.34"}, "end of the exchange": {"nearest_neighbours_A": "1 W at 2.52, 1 W at 2.64, 1 W at 2.65, 1 W at 2.72, 1 W at 2.80, 1 W at 2.94", "height_over_the_clean_slab's_outermost_atom_A": 0.04, "most_displaced_atom_of_the_slab": "W, by 2.66 Å, with its neighbours 1 V at 2.52, 1 W at 2.54, 1 W at 2.55, 1 W at 2.58, 1 W at 2.94 Å", "place": "in the place of the atom that it pushed out", "adatom's_Bader_charge_e": 0.79, "adatom's_Hirshfeld_moment_muB": 1.23, "cell's_moment_muB": 0.85, "change_in_the_work_function_eV": -0.32, "atoms_around_the_adatom_A": "V 0.00 0.00 0.00; W -1.54 -1.46 1.36; W -1.52 -1.47 -1.58; W 1.64 -1.46 -1.49; W -1.49 1.68 -1.54; W 1.63 1.71 -1.50; W -0.02 -2.94 -0.03; W -3.08 0.09 -0.02; W 3.07 0.24 -0.07; W 0.07 0.11 -3.11; W -0.09 3.46 -0.06"}, "other site 1": {"energy_over_the_lowest_site_eV": 1.152, "place": "a bridge", "nearest_neighbours_A": "2 W at 2.25", "height_over_the_clean_slab's_outermost_atom_A": 1.02, "most_displaced_atom_of_the_slab": "W, by 0.34 Å", "adatom's_Bader_charge_e": 0.45, "adatom's_Hirshfeld_moment_muB": 1.24, "cell's_moment_muB": 1.42, "change_in_the_work_function_eV": -0.02, "atoms_around_the_adatom_A": "V 0.00 0.00 0.00; W 2.06 -0.08 -0.90; W -2.06 0.08 -0.90; W 0.02 1.53 -2.45; W -0.02 -1.53 -2.45; W -1.46 2.90 -0.99; W 1.46 -2.91 -0.99; W 1.37 3.24 -1.01; W -1.37 -3.24 -1.01"}}, "clean_surface": {"work_function_eV": {"r²SCAN+rVV10": 4.43, "PBEsol": 4.42, "RPBE": 4.17}, "top_layer's_d_band_centre_from_the_Fermi_level_eV": {"r²SCAN+rVV10": {"W": 0.11}}, "largest_Hirshfeld_moment_of_an_atom_muB": {"r²SCAN+rVV10": 0.47, "PBEsol": 0.0, "RPBE": 0.0}}, "free_atom": {"moment_muB": {"r²SCAN+rVV10": 5.0, "PBEsol": 5.0, "RPBE": 5.0}, "has_fractional_occupations_in": ["PBEsol"], "note": "Each is that method's lowest state, while the real atom has 3 unpaired electrons (by ASE's table)."}, "notes_on_the_results": {"doubts": ["For the clean slab, the program warned in r²SCAN+rVV10 that a lower electronic state was seen but not reached.", "For the lowest site, the program warned in r²SCAN+rVV10 that it couldn't confirm the electronic state as the lowest.", "The clean slab is magnetic in r²SCAN+rVV10 (up to 0.47 μB on an atom), but not in PBEsol and RPBE. That magnetism may be an error of the functional, which its values then carry."]}, "run_times": ["r²SCAN+rVV10 relaxation of a bulk metal in the DFT code (1 atoms): 9 s on 8 vCPUs (AMD EPYC).", "r²SCAN+rVV10 relaxation of a clean slab (96 atoms): 1,709 s on 16 vCPUs (AMD EPYC).", "search for sites and paths on the learned potential PET-OMat-S v1.0.0 (97 atoms): 215 s on 8 vCPUs (Intel Xeon).", "r²SCAN+rVV10 single points that steer the search in the DFT code, 7 runs (97 atoms): 41 to 154 s each on one H100.", "search for sites and paths on the learned potential PET-OMat-S v1.0.0, corrected to the DFT points so far, 6 runs (97 atoms): 174 to 401 s each on 8 vCPUs (AMD EPYC, Intel Xeon).", "r²SCAN+rVV10 points that settle a minimum, and its search for lower states, in the DFT code, 4 runs (97 atoms): 160 to 224 s each on one H100.", "r²SCAN+rVV10 points that settle a saddle, and its search for lower states, in the DFT code, 6 runs (97 atoms): 156 to 266 s each on one H100.", "r²SCAN+rVV10 single point of a clean slab, with the search for lower states, in the DFT code (96 atoms): 4,902 s on 16 vCPUs (AMD EPYC).", "r²SCAN+rVV10 states of a free atom in the DFT code (1 atoms): 68 s on 8 vCPUs (AMD EPYC).", "r²SCAN+rVV10 single points for the adatom's vibrations in the DFT code, 3 runs (97 atoms): 64 to 113 s each on one H100.", "PBEsol relaxation of a bulk metal in the DFT code (1 atoms): 8 s on 8 vCPUs (AMD EPYC).", "PBEsol relaxation of a clean slab, 2 runs (96 atoms): 51 to 537 s each on 16 vCPUs (AMD EPYC).", "PBEsol single point of a clean slab, with the search for lower states, in the DFT code (96 atoms): 509 s on 16 vCPUs (AMD EPYC).", "PBEsol states of a free atom in the DFT code (1 atoms): 22 s on 8 vCPUs (AMD EPYC).", "PBEsol points that settle a minimum, and its search for lower states, in the DFT code (97 atoms): 42 s on one H100.", "PBEsol points that settle a saddle, and its search for lower states, in the DFT code, 3 runs (97 atoms): 75 to 115 s each on one H100.", "RPBE relaxation of a bulk metal in the DFT code (1 atoms): 7 s on 8 vCPUs (AMD EPYC).", "RPBE relaxation of a clean slab, 2 runs (96 atoms): 40 to 506 s each on 16 vCPUs (AMD EPYC).", "RPBE single point of a clean slab, with the search for lower states, in the DFT code (96 atoms): 444 s on 16 vCPUs (AMD EPYC).", "RPBE states of a free atom in the DFT code (1 atoms): 31 s on 8 vCPUs (AMD EPYC).", "RPBE points that settle a minimum, and its search for lower states, in the DFT code (97 atoms): 73 s on one H100.", "RPBE points that settle a saddle, and its search for lower states, in the DFT code, 3 runs (97 atoms): 68 to 164 s each on one H100."]}